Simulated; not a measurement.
{"formula": "Sr2Mg4Ga3Al", "space_group": "P-4m2", "property": "plasma frequency and Fermi velocity", "method": {"name": "r²SCAN", "program": "The DFT code and BoltzTraP2 26.3.1", "known_error": "In our tests on 28 metals, its plasma frequencies missed the measured ones by 13% in the median and were mostly too high, most of all in the magnets Fe and FeSn, at 1.7 and 2.6 times the measured."}, "notes": ["BoltzTraP2 interpolated the bands from 1386 irreducible k-points. The sums over the Fermi surface are at 300 K, without spin–orbit coupling. The plasma frequency is Drude's, unscreened. All electrons are taken to have one mean free path λ, which isn't calculated. Correlations that make electrons heavier are left out."], "values": {"plasma_frequency_eV": 4.78, "rms_fermi_velocity_1e5_m_per_s": 6.75, "resistivity_times_mean_free_path_1e-16_ohm_m2": 15.0, "lowest_plasma_frequency_eV": 3.49, "highest_plasma_frequency_eV": 5.32, "resistivity_times_mean_free_path_along_best_axis_1e-16_ohm_m2": 12.2, "resistivity_times_mean_free_path_along_worst_axis_1e-16_ohm_m2": 28.1}, "structure": {"cell": {"a": 4.528, "c": 11.936}, "sites": [["Sr", "2g", 0, 0.5, 0.2483], ["Mg", "1a", 0, 0, 0], ["Mg", "1b", 0.5, 0.5, 0], ["Mg", "2g", 0, 0.5, 0.6375], ["Ga", "1c", 0.5, 0.5, 0.5], ["Ga", "2g", 0, 0.5, 0.8634], ["Al", "1d", 0, 0, 0.5]], "relaxed_in": "r²SCAN", "starting_structure": "a calculated one from the Alexandria database"}, "ground_state": {"method": "r²SCAN", "program": "dft", "energy_above_hull_meV_per_atom": 84, "magnetic_order": "none"}, "notes_on_the_results": {"notes": ["The plasma frequency is 5.32 eV in the ab plane and 3.49 along c, with a root mean square of 4.78. On their own k-mesh, these sums have 0.47 states per eV and atom at the Fermi level.", "The resistivity times λ is 12.2 × 10⁻¹⁶ Ω m² in the ab plane and 28.1 along c, with a harmonic mean of 15.0."]}, "run_times": {"this_property": ["r²SCAN single point with band energies (10 atoms, 196 k-points, bands at 42 k-points): 25 s on 4 vCPUs (AMD EPYC).", "r²SCAN single point with band energies, 8 runs (10 atoms, 196 k-points): from 14 s (bands at 93 k-points) to 47 s (bands at 1,386 k-points) on 16 vCPUs, summing to 2.9 min.", "BoltzTraP2, band interpolation and Boltzmann transport, 5 runs (10 atoms, 6 bands): from 5 s (42 irreducible k-points) to 15 s (1,386 irreducible k-points) on 4 vCPUs (Intel Xeon), summing to 43 s.", "Together these used 50 vCPU-minutes."]}}